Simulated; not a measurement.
{"formula": "PtB", "space_group": "P-3m1", "property": "electron–phonon coupling and superconductivity", "method": {"name": "Harmonic phonons and their coupling to the electrons by linear response in r²SCAN, without spin–orbit coupling, and then the isotropic Eliashberg equations, with an assumed μ* of 0.13, the conventional value (arXiv:cond-mat/9604124), which we take at the phonons' root mean square energy", "program": "dft", "known_error": "In our tests on 39 superconductors it gave 0.3 to 5.5 times the measured transition temperature, and typically 1.3 times, on 20 its λ was typically 1.5 times the value inferred from experiment, and a few metals that hardly superconduct, or don't, got transitions of up to 12 K."}, "notes": ["The mesh of phonons stands for a supercell 12 Å wide. The electrons' smearing of 0.4 eV, with which the phonons were calculated, can hide a weak charge-density wave. For the sums over the Fermi surface, the phonons and their coupling were interpolated onto a much denser mesh.", "Spin–orbit coupling is left out, which may matter with Pt.", "A transition temperature of zero means that none was found down to 0.1 K."], "structure": {"cell": {"a": 3.089, "c": 5.619}, "sites": [["Pt", "2d", "1/3", "2/3", 0.2072], ["B", "2d", "1/3", "2/3", 0.5874]], "relaxed_in": "r²SCAN", "starting_structure": "a calculated one from the Open Quantum Materials Database"}, "values": {"electron_phonon_coupling_lambda": 0.11, "lambda_by_the_element_that_moves": {"Pt": 0.08, "B": 0.03}, "three_lowest_branches_share_of_lambda_percent": 64, "most_strongly_coupled_share_of_the_zone_that_gives_half_of_lambda_percent": 10, "superconducting_temperature_K": 0.0, "superconducting_temperature_at_other_mu_star_K": {"0.10": 0, "0.16": 0}, "superconducting_temperature_anisotropic_K": 0.0, "sommerfeld_coefficient_with_phonon_enhancement_mJ_per_K2_per_mol_of_formula_units": 0.47, "states_of_both_spins_at_fermi_level_per_eV_per_atom": 0.09, "plasma_energy_eV": 3.3, "root_mean_square_fermi_speed_1e6_m_per_s": 0.74, "coupling_weighted_logarithmic_mean_phonon_energy_meV": 12, "coupling_weighted_root_mean_square_phonon_energy_meV": 35, "lambda_times_mean_square_phonon_energy_meV2": 140, "phonon_energy_below_which_half_of_lambda_lies_meV": 9.8, "highest_phonon_energy_meV": 85}, "ground_state": {"method": "r²SCAN", "program": "dft", "energy_above_hull_meV_per_atom": 9, "magnetic_order": "none"}, "notes_on_the_results": {"notes": ["With an eighth of the points on the mesh for the Fermi surface, λ comes out 2% higher. The full mesh's density of states is within 3% of the converged one. The phonons' own mesh wasn't refined. At q = (0, 0, 0.5) and q = (0.5, 0, 0.5) in the reciprocal axes of the cell that is given, where a distortion would double the primitive cell, the phonons are merely interpolated, so an instability there could be missed."]}, "run_times": {"this_property": ["r²SCAN single point (4 atoms, 243 k-points): 4 s on 4 vCPUs (Intel Xeon).", "r²SCAN relaxation (4 atoms, 972 k-points, 4 steps): 7 s on 4 vCPUs (Intel Xeon).", "r²SCAN relaxation (4 atoms, 5,292 k-points, 2 steps): 4 s on 16 vCPUs (AMD EPYC).", "r²SCAN DFPT electron–phonon coupling with its ground state, Boltzmann resistivity and Eliashberg equations (4 atoms, 972 k-points, 36-point q-mesh, 18,432-point fine k- and q-mesh): 37 min on 60 vCPUs (Intel Xeon).", "Together these used 37 vCPU-hours."]}}